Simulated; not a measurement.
{"molecule": "ZrCl2", "what": "How zirconium dichloride ionises, takes up an electron and breaks into ions, in the gas", "formula": "Cl2Zr", "about": "Each species is calculated as one molecule in vacuum, in its lowest form found. Molecules are chosen to fill series, and some have never been made.", "series": ["The ions of MCl2, in the gas", "The ions of ZrClX, in the gas", "The ions of ZrX2, in the gas", "The ions of ZrCpₙCl2, in the gas", "The ions of ZrCp₂₋ₙClₙ, in the gas", "The ions of ZrHₙCl2, in the gas", "The ions of ZrH₂₋ₙClₙ, in the gas", "The ions of ZrMe₂₋ₙClₙ, in the gas", "The ions of ZrFₙCl2, in the gas", "The ions of ZrF₂₋ₙClₙ, in the gas", "The ions of ZrClₙ, in the gas", "The ions of ZrCl2Brₙ, in the gas", "The ions of ZrCl₂₋ₙBrₙ, in the gas", "The ions of ZrCl₂₋ₙIₙ, in the gas", "The ions of ZrCl2(NH2)ₙ, in the gas", "The ions of ZrCl₂₋ₙ(NH2)ₙ, in the gas", "The ions of ZrCl2(NMe2)ₙ, in the gas", "The ions of ZrCl₂₋ₙ(NMe2)ₙ, in the gas", "The ions of ZrCl2(OH)ₙ, in the gas", "The ions of ZrCl₂₋ₙ(OH)ₙ, in the gas", "The ions of ZrCl2(OMe)ₙ, in the gas", "The ions of ZrCl₂₋ₙ(OMe)ₙ, in the gas", "The ions of ZrCl₂₋ₙ(OEt)ₙ, in the gas", "Ions by the loss of Cl from MCl2, in the gas", "Ions by the loss of Cl from ZrClX, in the gas", "Ions by the loss of X from ZrClX, in the gas", "Ions by the loss of X from ZrX2, in the gas", "Ions by the loss of Cl from ZrCpₙCl2, in the gas", "Ions by the loss of Cl from ZrHₙCl2, in the gas", "Ions by the loss of Cl from ZrFₙCl2, in the gas", "Ions by the loss of Cl from ZrClₙ, in the gas", "Ions by the loss of Cl from ZrCl2Brₙ, in the gas", "Ions by the loss of Cl from ZrCl2(NH2)ₙ, in the gas", "Ions by the loss of Cl from ZrCl2(NMe2)ₙ, in the gas", "Ions by the loss of Cl from ZrCl2(OH)ₙ, in the gas", "Ions by the loss of Cl from ZrCl2(OMe)ₙ, in the gas"], "method": {"program": "PySCF 2.15.1, with density fitting. Our own code converges most of its orbitals, by direct minimisation, moves the atoms, and does some of its sums in a faster order.", "structures": "Relaxed in ωB97X-D3(BJ) and def2-TZVP (def2-SVP on C and H past 12 atoms), with core potentials beyond Kr, and with diffuse s and p functions for an anion. Differences of its forces gave the harmonic vibrations. Hirshfeld's charges and spins rest on spherical, spin-restricted Hartree–Fock atoms in their ground configurations, with fractional fillings.", "search": "A neutral's shapes, conformers and spins were searched with the learned potential OrbMol-v2, and then with DFT. Each ion was relaxed in its likely spins, first in def2-SVP, from the neutral's structure, from forms that the potential proposed and, with up to 8 atoms, from stretched and bent ones. It's the lowest form that any start reached, even if its bonds changed. Other isomers weren't searched for, and may lie lower.", "energies": "Differences of single points on those structures, with all electrons and scalar relativity (X2C), in x2c-TZVPPall with diffuse s, p and d functions (on H, x2c-TZVPall with a diffuse s). Each electronic state is the lowest found in ωB97X-D3(BJ), and the other methods start from it. Open shells are unrestricted, and so is a singlet where that was found to lower it. The main method is ωB97M-V, whose VV10 term is added after convergence, and B2GP-PLYP is a double hybrid. Each species has the spin that is lowest in ωB97M-V, unless all three other functionals put another lower. PBE0, and r²SCAN more so, tend to spread a hole or an extra electron too widely, which makes such ions too stable. An anion counts only if it holds its electron, in ωB97M-V and at its own structure, since the energy of one that doesn't depends on the basis.", "CCSD(T)": "On BHandHLYP's determinant of the same state, in x2c-QZVPPall with diffuse s to f functions (on H, x2c-TZVPPall with diffuse s and p). The empty orbitals are cut to the natural ones with fillings over about 10⁻⁴, and MP2 adds the rest. The valence is correlated, with the outer core of groups 1 to 12 and the filled d shell of groups 13 and 14. It isn't extrapolated to a complete basis.", "shared_terms": "Every method's value includes the same spin–orbit shift, from two-component X2C with Boettger's screening, in a split-valence basis, with 30% exact and 70% non-collinear Slater exchange, whose spin part is scaled where a transition metal's spin would otherwise change. In tests that scaling itself lowered a state by up to 0.14 eV (2% of an ionisation energy), and which states had it isn't recorded. The shift can also miss much of a degenerate level's lowering, which matters most in small radicals of heavy metals. Adiabatic values and thresholds are for 0 K, with the same unscaled zero-point energies. Vertical ones have none. An affinity is positive where the anion lies below the neutral.", "neutrals_whose_search_was_refined_in_PBE0-D3(BJ)_in_dft": ["ZrCl2", "ZrCl"]}, "checks_against_measurements": ["On 24 measured vertical ionisation energies of transition metals' compounds (d⁰ and d¹⁰ halides and oxides, metallocenes and two carbonyls), ωB97M-V is off by a mean of 0.22 eV (2.3%), which passes the limit of 5% that was set beforehand, as do its trends. Its mean signed error is -0.7%, and its largest is 0.64 eV. Its differences between related molecules are 32% off, and 27 of the 30 that are clearly not zero have the right sign. The other methods' mean errors are PBE0-D3(BJ) 3.5% on 24, r²SCAN-D4 4.2% on 24, B2GP-PLYP-D3(BJ) 4.2% on 24, CCSD(T) 1.6% on 16.", "On 23 measured adiabatic ionisation energies of transition metals' compounds (small oxides, carbonyls, Cp compounds and three monofluorides), ωB97M-V is off by a mean of 0.22 eV (2.9%), which passes the limit of 5% that was set beforehand, as do its trends. It had no case like this one, so this counts as unchecked.", "On 36 measured adiabatic electron affinities of transition metals' compounds (mostly oxides and carbonyls, with only two halides), ωB97M-V is off by a mean of 0.20 eV (9.8%), which passes the limit of 12% that was set beforehand, as do its trends. It had no case like this one, so this counts as unchecked.", "On 14 measured vertical detachment energies (two thirds of them of metal halides' closed-shell anions), ωB97M-V is off by a mean of 0.13 eV (2.7%), but that is too few to judge. It gave no value for 1 more. Its mean signed error is -2.0%, and its largest is 0.22 eV. Its differences between related molecules are 17% off, and 5 of the 5 that are clearly not zero have the right sign. The other methods' mean errors are PBE0-D3(BJ) 11.1% on 14, r²SCAN-D4 15.0% on 14, B2GP-PLYP-D3(BJ) 5.4% on 14, CCSD(T) 1.2% on 14.", "On 16 measured thresholds of dissociative ionisation (of halomethanes, three hydrides and three carbonyls), ωB97M-V is off by a mean of 0.25 eV (2.1%), which passes the limit of 3% that was set beforehand, as do its trends. It had no case like this one, so this counts as unchecked.", "Vertical affinities and the other thresholds have no check of their own."], "check_of_the_search": "120 of these molecules, of up to 25 atoms, were drawn at random and calculated again from other starts, with twice the search. Of 63 main-group ones, 59 kept their ionisation energies and adiabatic affinity within 0.05 eV (about 0.5% of an ionisation energy), and in 1 a value changed by over 0.2 eV or only one search found the ion. Of 57 with a transition metal, 54 kept their ionisation energies and adiabatic affinity within 0.05 eV (about 0.5% of an ionisation energy), and in none a value changed by over 0.2 eV or only one search found the ion.", "check_in_a_second_code": "Psi4 1.11 repeated ωB97M-V's single points for 56 small molecules drawn at random, from its own first guess and with no search for the electronic state. Of 99 adiabatic ionisation energies and affinities, 88 agree within 0.02 eV (about 0.2% of an ionisation energy, or 1% of an affinity), and 9 differ by over 0.1 eV. In 8 of those Psi4's total energies are the higher, as they would be if it stopped in a higher state. The median difference is 0.3 meV. ", "doubts": ["Some of these results are doubtful; see the notes after them."], "ionisation": {"vertical_ionisation_energy": {"eV": {"ωB97M-V": 7.42, "PBE0-D3(BJ)": 7.54, "r²SCAN-D4": 7.58, "B2GP-PLYP-D3(BJ)": 7.51, "CCSD(T)": 7.57}, "agreement": "They agree on its sign, and span 0.16 eV (2% of ωB97M-V's).", "of_which_eV": {"spin–orbit": 0.0}}, "adiabatic_ionisation_energy": {"eV": {"ωB97M-V": 7.2, "PBE0-D3(BJ)": 7.22, "r²SCAN-D4": 7.2, "B2GP-PLYP-D3(BJ)": 7.23, "CCSD(T)": 7.26}, "agreement": "They agree on its sign, and span 0.06 eV (1% of ωB97M-V's).", "of_which_eV": {"zero-point": 0.01, "spin–orbit": 0.01}}, "the_ion's_relaxation_from_the_neutral's_structure_in_ωB97M-V_eV": -0.24, "the_orbital_that_is_emptied_in_ωB97M-V": {"percent_on": {"Zr 4d": 90, "beyond the free atoms' filled and partly filled shells": 7}, "rms_radius_Å": 1.3, "without_that_electron_it_is_a": "doublet"}}, "attachment": {"vertical_electron_affinity": {"eV": {"ωB97M-V": 1.4, "PBE0-D3(BJ)": 1.21, "r²SCAN-D4": 1.22, "B2GP-PLYP-D3(BJ)": 1.33, "CCSD(T)": 1.46}, "agreement": "They agree on its sign, and span 0.25 eV (18% of ωB97M-V's).", "of_which_eV": {"spin–orbit": 0.02}}, "adiabatic_electron_affinity": {"eV": {"ωB97M-V": 1.56, "PBE0-D3(BJ)": 1.27, "r²SCAN-D4": 1.33, "B2GP-PLYP-D3(BJ)": 1.47, "CCSD(T)": 1.58}, "agreement": "They agree on its sign, and span 0.31 eV (20% of ωB97M-V's).", "of_which_eV": {"zero-point": 0.01, "spin–orbit": 0.02}}, "anion's_vertical_detachment_energy": {"eV": {"ωB97M-V": 1.61, "PBE0-D3(BJ)": 1.34, "r²SCAN-D4": 1.39, "B2GP-PLYP-D3(BJ)": 1.5, "CCSD(T)": 1.62}, "agreement": "They agree on its sign, and span 0.28 eV (17% of ωB97M-V's).", "of_which_eV": {"spin–orbit": 0.02}}, "the_ion's_relaxation_from_the_neutral's_structure_in_ωB97M-V_eV": -0.15, "the_extra_electron's_orbital_in_the_relaxed_anion_in_ωB97M-V": {"percent_on": {"Zr 5s": 64, "Zr 4d": 34}, "rms_radius_Å": 2.2, "without_that_electron_it_is_a": "triplet"}}, "breaking": {"a_threshold_is": "The least energy that an electron has to bring, for two parts at rest in their lowest forms. An ion can appear later than that, since no barrier or rate of breaking is calculated, and attachment happens only at the molecule's resonances, which aren't calculated either. A negative threshold means that the step gives out energy. To break a bond into neutrals or an ion pair, an electron usually has to excite the molecule first, which can take several eV more than the energy given. Only the breaks that are listed were calculated, and another, such as one within a ligand or the loss of H2 or HX, may need less.", "breaks": [{"parts": [{"species": "ZrCl", "name": "zirconium monochloride", "spins": {"ZrCl": "quartet", "ZrCl⁺": "triplet", "ZrCl⁻": "triplet"}, "in_ωB97M-V_eV": {"adiabatic ionisation energy": 6.52, "adiabatic electron affinity": 1.13}}, {"species": "Cl", "name": "chlorine atom", "spins": {"Cl": "doublet", "Cl⁺": "triplet", "Cl⁻": "singlet"}, "in_ωB97M-V_eV": {"adiabatic ionisation energy": 12.99, "adiabatic electron affinity": 3.59}}], "thresholds": [{"bond dissociation energy at 0 K": "ZrCl2 → ZrCl + Cl", "eV": {"ωB97M-V": 5.36, "PBE0-D3(BJ)": 5.26, "r²SCAN-D4": 5.29, "B2GP-PLYP-D3(BJ)": 5.44, "CCSD(T)": 5.45}, "agreement": "They agree on its sign, and span 0.19 eV (4% of ωB97M-V's).", "of_which_eV": {"zero-point": -0.03, "spin–orbit": -0.03}}, {"dissociative ionisation": "e⁻ + ZrCl2 → ZrCl⁺ + Cl + 2 e⁻", "eV": {"ωB97M-V": 11.88, "PBE0-D3(BJ)": 11.89, "r²SCAN-D4": 11.95, "B2GP-PLYP-D3(BJ)": 11.9, "CCSD(T)": 11.92}, "agreement": "They agree on its sign, and span 0.07 eV (1% of ωB97M-V's).", "of_which_eV": {"zero-point": -0.02, "spin–orbit": -0.04}, "dissociation_energy_of_ZrCl2⁺_into_these_in_ωB97M-V_eV": 4.68}, {"dissociative ionisation": "e⁻ + ZrCl2 → ZrCl + Cl⁺ + 2 e⁻", "eV": {"ωB97M-V": 18.34, "PBE0-D3(BJ)": 18.24, "r²SCAN-D4": 18.31, "B2GP-PLYP-D3(BJ)": 18.33, "CCSD(T)": 18.35}, "agreement": "They agree on its sign, and span 0.11 eV (1% of ωB97M-V's).", "of_which_eV": {"zero-point": -0.03, "spin–orbit": -0.01}, "dissociation_energy_of_ZrCl2⁺_into_these_in_ωB97M-V_eV": 11.14}, {"dissociative attachment": "e⁻ + ZrCl2 → ZrCl⁻ + Cl", "eV": {"ωB97M-V": 4.23, "PBE0-D3(BJ)": 4.32, "r²SCAN-D4": 4.39, "B2GP-PLYP-D3(BJ)": 4.37, "CCSD(T)": 4.15}, "agreement": "They agree on its sign, and span 0.24 eV (6% of ωB97M-V's).", "of_which_eV": {"zero-point": -0.03, "spin–orbit": -0.04}, "dissociation_energy_of_ZrCl2⁻_into_these_in_ωB97M-V_eV": 5.78}, {"dissociative attachment": "e⁻ + ZrCl2 → ZrCl + Cl⁻", "eV": {"ωB97M-V": 1.77, "PBE0-D3(BJ)": 1.74, "r²SCAN-D4": 1.72, "B2GP-PLYP-D3(BJ)": 1.94, "CCSD(T)": 1.92}, "agreement": "They agree on its sign, and span 0.22 eV (12% of ωB97M-V's).", "of_which_eV": {"zero-point": -0.03, "spin–orbit": 0.01}, "dissociation_energy_of_ZrCl2⁻_into_these_in_ωB97M-V_eV": 3.33}, {"ion pair": "e⁻ + ZrCl2 → ZrCl⁺ + Cl⁻ + e⁻", "eV": {"ωB97M-V": 8.29, "PBE0-D3(BJ)": 8.37, "r²SCAN-D4": 8.38, "B2GP-PLYP-D3(BJ)": 8.4, "CCSD(T)": 8.4}, "agreement": "They agree on its sign, and span 0.11 eV (1% of ωB97M-V's).", "of_which_eV": {"zero-point": -0.02, "spin–orbit": 0.0}}]}], "notes": ["In ωB97M-V the lowest dissociative ionisation here is e⁻ + ZrCl2 → ZrCl⁺ + Cl + 2 e⁻, at 11.88 eV. It's the lowest in the other methods too.", "In ωB97M-V the lowest dissociative attachment here is e⁻ + ZrCl2 → ZrCl + Cl⁻, at 1.77 eV. It's the lowest in the other methods too."]}, "structures": [{"species": "ZrCl2", "spin": "triplet", "⟨S²⟩_in_ωB97M-V": 2.0, "spins_relaxed": ["singlet", "triplet"], "electronic_energies_of_other_low_spins_over_this_one_eV": {"singlet": {"ωB97M-V": 0.09, "PBE0-D3(BJ)": 0.17, "r²SCAN-D4": 0.17, "B2GP-PLYP-D3(BJ)": 0.15, "note": "This is a mixture of spins (⟨S²⟩ is 0.87 in ωB97M-V), so the pure singlet's gap may differ much. It's probably about twice as large."}}, "in_ωB97X-D3(BJ)": {"parts": [{"part": "Zr", "count": 1, "Hirshfeld_charge_e": 0.48, "Hirshfeld_spin": 1.93}, {"part": "Cl", "count": 2, "distances_Å": {"Zr–Cl": 2.353}, "Hirshfeld_charge_e": -0.24, "Hirshfeld_spin": 0.03}], "angles_degrees": {"Cl–Zr–Cl": [146]}, "zero_point_energy_eV": 0.051, "harmonic_wavenumbers_cm⁻¹": "50 362 413", "atoms_Å": "Zr 0.000 0.000 0.000; Cl 2.077 1.097 -0.149; Cl -2.252 0.001 -0.682"}}, {"species": "ZrCl2⁺", "spin": "doublet", "⟨S²⟩_in_ωB97M-V": 0.75, "spins_relaxed": ["doublet", "quartet"], "starts_relaxed": {"by the learned potential": 36, "by DFT": 8}, "in_ωB97X-D3(BJ)": {"parts": [{"part": "Zr", "count": 1, "Hirshfeld_charge_e": 1.07, "Hirshfeld_spin": 0.98}, {"part": "Cl", "count": 2, "distances_Å": {"Zr–Cl": 2.25}, "Hirshfeld_charge_e": -0.04, "Hirshfeld_spin": 0.01}], "angles_degrees": {"Cl–Zr–Cl": [113]}, "zero_point_energy_eV": 0.064, "harmonic_wavenumbers_cm⁻¹": "92 462 482", "atoms_Å": "Zr 0.000 0.000 0.000; Cl 1.641 1.460 -0.485; Cl -1.969 0.569 -0.927"}}, {"species": "ZrCl2⁻", "spin": "doublet", "⟨S²⟩_in_ωB97M-V": 0.76, "spins_relaxed": ["doublet", "quartet"], "electronic_energies_of_other_low_spins_over_this_one_eV": {"quartet": {"ωB97M-V": 0.38, "PBE0-D3(BJ)": -0.01, "r²SCAN-D4": 0.04, "B2GP-PLYP-D3(BJ)": 0.33}}, "starts_relaxed": {"by the learned potential": 36, "by DFT": 14}, "in_ωB97X-D3(BJ)": {"parts": [{"part": "Zr", "count": 1, "Hirshfeld_charge_e": -0.25, "Hirshfeld_spin": 0.99}, {"part": "Cl", "count": 2, "distances_Å": {"Zr–Cl": 2.417}, "Hirshfeld_charge_e": -0.38, "Hirshfeld_spin": 0.01}], "angles_degrees": {"Cl–Zr–Cl": [180]}, "zero_point_energy_eV": 0.046, "harmonic_wavenumbers_cm⁻¹": "41 42 303 353", "atoms_Å": "Zr 0.000 0.000 0.000; Cl -0.843 2.263 -0.091; Cl 0.843 -2.263 0.091"}}], "notes_on_the_results": {"doubts": ["The doublet of ZrCl lies too close to its quartet to be sure of its spin.", "In the reference determinant of B2GP-PLYP-D3(BJ), ZrCl⁻ is a mixture of spins (⟨S²⟩ is 2.22, against 2.00 for a pure triplet), which makes B2GP-PLYP-D3(BJ) less sure.", "The lowest state of ZrCl2⁺ at the neutral's structure differs from the neutral's by more than one electron's orbital, so a spectrum's first strong band may be another's."]}, "run_times": ["ωB97X-D3(BJ) relaxations of a neutral species, with its vibrations, and its single points in four functionals and with spin–orbit coupling, and its ions at that structure, its Hartree–Fock orbitals and its dipole in small fields, in PySCF, 3 runs (1 to 3 atoms): 20 to 455 s each on 4 vCPUs (AMD EPYC).", "CCSD(T) in a quadruple-zeta basis, in PySCF, 3 runs (3 atoms): 173 to 997 s each on 8 vCPUs (AMD EPYC).", "search over the ions' shapes, conformers and spins, with the learned potential OrbMol-v2 (3 atoms): 17 s on 4 vCPUs (AMD EPYC).", "ωB97X-D3(BJ) relaxations of a cation, with its vibrations, and its single points in four functionals and with spin–orbit coupling, in PySCF, 3 runs (1 to 3 atoms): 14 to 237 s each on 4 vCPUs (AMD EPYC).", "ωB97X-D3(BJ) relaxations of an anion, with its vibrations, and its single points in four functionals and with spin–orbit coupling, in PySCF, 3 runs (1 to 3 atoms): 13 to 561 s each on 4 vCPUs (AMD EPYC).", "CCSD(T) in a quadruple-zeta basis, in PySCF, 6 runs (1 to 2 atoms): 6 to 272 s each on 4 vCPUs (AMD EPYC, Intel Xeon)."]}